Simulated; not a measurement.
{"formula": "MgSbAsO6", "space_group": "P-31c", "property": "lattice thermal conductivity", "of": {"temperature_K": 600}, "method": {"name": "the phonons' Boltzmann equation with three-phonon, four-phonon and isotope scattering, and wave-like tunnelling between branches, on forces from r²SCAN", "program": "The DFT code, phono3py 4.13 and FourPhonon 1.3, with our own scripts for the force constants", "known_error": "In our test of r²SCAN near 300 K on 44 crystals that are bonded in three dimensions, it lay typically 13% above single crystals' measured values and 50% above polycrystals', and one in ten was off by a factor of 2."}, "notes": ["Sb and As are ordered here on sites with like surroundings, over which a real sample may mix them at random. The conductivity is the ordered model's. Scattering by disorder is left out, so the disordered alloy's may be several times lower, above all where it mixes unlike masses.", "The conductivity is a mean over directions, for the perfect lattice as it is at 0 K, whether or not that survives to this temperature.", "The force constants were fitted to the forces in 78 randomly displaced supercells, with Born charges found by perturbation theory with r²SCAN.", "The strongest bonds set the cubic forces' share, which says little of a loosely held atom.", "The carriers' medians are weighted by the heat that each mode carries, and that of the free path needn't be the product of the other two. These medians follow whichever modes still carry the heat, so more scattering can raise them.", "The carriers' speed along a direction is only its part that way, and the figures that name no direction are of the mean.", "Branches are counted from the lowest at each wavevector.", "The phonons' mesh has 405 wavevectors, and a listed mode's share of the heat is that of all its equivalent wavevectors together. The modes nearest Γ also stand for the longer waves that the mesh misses, so their shares, and those of the lowest frequencies, depend on the mesh.", "Tunnelling between branches is in the conductivity, and is left out of the shares of the heat and of the medians.", "Wavevectors q are in the reciprocal axes of the conventional cell.", "The values leave out spin–orbit coupling.", "The remaining notes are on the crystal's structure and ground state.", "The gap in r²SCAN is typically 20 to 30% too narrow, by our tests."], "values": {"conductivity_W_per_m_K": 5.5, "conductivity_by_axis_W_per_m_K": {"a": 6.7, "b": 6.7, "c": 2.9}, "isotopically_pure_conductivity_W_per_m_K": 5.5, "conductivity_in_100_nm_grains_W_per_m_K": 4.3, "conductivity_by_axis_within_one_100_nm_grain_W_per_m_K": {"a": 5.3, "b": 5.3, "c": 2.4}, "frequency_below_which_heat_is_carried_in_100_nm_grains_cm-1": {"50%": 114, "90%": 332}, "percent_of_heat_by_the_lowest_three_branches_in_100_nm_grains": 45, "lattice_thermal_diffusivity_mm2_per_s": 1.6, "isochoric_heat_capacity_MJ_per_m3_K": 3.47, "heat_carriers": {"median_free_path_nm": 17, "median_speed_km_per_s": 3.7, "median_lifetime_ps": 4.6, "percent_of_heat_capacity_that_carries_half_the_heat": 0.95}, "heat_carriers_along_the_best_direction": {"median_speed_km_per_s": 3.3, "median_lifetime_ps": 4.6, "percent_of_heat_capacity_that_carries_half_the_heat": 0.58}, "heat_carriers_along_the_worst_direction": {"median_speed_km_per_s": 2.1, "median_lifetime_ps": 5.4, "percent_of_heat_capacity_that_carries_half_the_heat": 0.53}, "frequency_below_which_heat_is_carried_cm-1": {"50%": 96, "90%": 283}, "percent_of_heat_by_frequency_cm-1": {"0 to 50": 14, "50 to 100": 37, "100 to 150": 24, "150 to 200": 12, "200 to 250": 1, "250 to 300": 3, "300 to 350": 2, "350 to 400": 2, "400 to 450": 1, "over 450": 4}, "percent_of_heat_by_branch": {"1": 12, "2": 21, "3": 19, "4": 6, "5": 15, "6": 5, "7 to 54": 23}, "modes_that_carry_the_most_heat": [{"branch": 3, "at": "q = (1/9, 0, 0)", "equivalent_wavevectors": 6, "frequency_cm-1": 67, "speed_km_per_s": 7.7, "lifetime_ps": 12, "percent_of_heat": 8.6}, {"branch": 2, "at": "q = (1/9, 0, 0)", "equivalent_wavevectors": 6, "frequency_cm-1": 36, "speed_km_per_s": 4.1, "lifetime_ps": 26, "percent_of_heat": 5.3}, {"branch": 3, "at": "q = (1/9, 0, 1/5)", "equivalent_wavevectors": 12, "frequency_cm-1": 74, "speed_km_per_s": 6.8, "lifetime_ps": 5.4, "percent_of_heat": 5.0}, {"branch": 5, "at": "q = (2/9, 0, 1/5)", "equivalent_wavevectors": 12, "frequency_cm-1": 132, "speed_km_per_s": 6.5, "lifetime_ps": 4.8, "percent_of_heat": 3.1}, {"branch": 2, "at": "q = (1/9, 0, 2/5)", "equivalent_wavevectors": 12, "frequency_cm-1": 65, "speed_km_per_s": 3.5, "lifetime_ps": 15, "percent_of_heat": 3.0}, {"branch": 1, "at": "q = (1/9, 0, 1/5)", "equivalent_wavevectors": 12, "frequency_cm-1": 43, "speed_km_per_s": 3.8, "lifetime_ps": 9.5, "percent_of_heat": 2.6}, {"branch": 2, "at": "q = (1/9, 0, 1/5)", "equivalent_wavevectors": 12, "frequency_cm-1": 43, "speed_km_per_s": 3.8, "lifetime_ps": 9.2, "percent_of_heat": 2.6}, {"branch": 5, "at": "q = (1/9, 1/9, 1/5)", "equivalent_wavevectors": 6, "frequency_cm-1": 117, "speed_km_per_s": 6.6, "lifetime_ps": 6.5, "percent_of_heat": 2.3}], "heat_capacity_weighted_anharmonic_linewidth_percent_of_frequency": 2.6, "cubic_forces_at_classical_thermal_displacements_percent_of_harmonic": 16, "four_phonon_percent_of_heat_carrying_phonons_scattering": 7, "tunnelling_percent_of_conductivity": 9}, "structure": {"cell": {"a": 4.981, "c": 9.041}, "sites": [["Mg", "2b", 0, 0, 0], ["Sb", "2c", "1/3", "2/3", 0.25], ["As", "2d", "2/3", "1/3", 0.25], ["O", "12i", 0.0216, 0.3677, 0.6354]], "relaxed_in": "r²SCAN", "starting_structure": "a calculated one from the Alexandria database"}, "ground_state": {"method": "r²SCAN", "program": "dft", "energy_above_hull_meV_per_atom": 51, "magnetic_order": "none"}, "notes_on_the_results": {"notes": ["The conductivity would be 8% higher without four-phonon scattering, and unchanged in the relaxation-time approximation.", "Our own correction for the longest sound waves, which phono3py's mesh samples poorly, gives 12% of the conductivity.", "The grains' walls are taken to scatter every phonon. The conductivity in grains includes 0.50 W/(m K) of tunnelling, which was calculated again with the walls' scattering added to the modes' widths. The values by axis within one grain include tunnelling.", "Tunnelling isn't calculated again for the mean values without four-phonon scattering and with one isotope of each element, but is held at 0.50 W/(m K).", "By the fitted force constants, the lowest optical mode at Γ is 84 cm⁻¹, moving the atoms mostly perpendicular to c, with 45% of its kinetic energy on Sb, 29% on O and 26% on As; and the lowest mode of the waves that double the cell, at A, is 58 cm⁻¹, moving the atoms mostly perpendicular to c, with 41% of its kinetic energy on Sb, 30% on O and 25% on As. A mode can be low because its atoms are heavy, so these shares needn't show which atom is held most loosely.", "A separate calculation of its harmonic spectrum, by frozen waves, found no imaginary mode at its own wavevectors."]}, "run_times": {"this_property": ["Drawing of randomly displaced supercells: 2 s on 4 vCPUs (Intel Xeon).", "r²SCAN single point, 66 runs: from 6 s (72 atoms, 6 k-points) to 18 s (90 atoms, 2×2×2 k-mesh) on 16 vCPUs, summing to 13 min.", "r²SCAN single point, 16 runs (54 atoms): from 16 s (6 k-points) to 22 s (2×2×2 k-mesh) on 4 vCPUs (AMD EPYC), summing to 5.3 min.", "r²SCAN DFPT permittivity and Born charges with their ground state (18 atoms, 75 k-points, further k-points of its own for the field's response): 12 s on 16 vCPUs (AMD EPYC).", "phono3py and FourPhonon, phonon Boltzmann transport with three-phonon scattering and randomly sampled four-phonon processes, after a fit of force constants to given forces (18 atoms, 405 three-phonon q-points): 4.7 min on 16 vCPUs (AMD EPYC).", "Together these used 5.0 vCPU-hours."]}}